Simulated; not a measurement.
{"material": "amorphous SiO₂/largely crystalline HfO₂ with an oxide layer of 75% B and 25% Lu", "family": "dipole layers between amorphous silica and largely crystalline hafnia", "design": {"dopant": "Lu", "codopant": "B", "share": 75}, "added_cations_1e14_per_cm2": {"B": 5.44, "Lu": 1.81}, "method": "Learned potentials made this structure. NEP89 quenched the two films, and PET-MAD relaxed them, and then, with every mass set to 25 u, melted the middle of the stack at 5000 K, held it at 3200 K for 4.5 ps, cooled it to 1400 K in 9 ps and then to 100 K, and relaxed it. r²SCAN at 500 eV (PAW, Γ point, dipole correction) then relaxed it for up to 12 steps, towards 0.12 eV/Å. Atoms tagged 0 stayed where the potentials put them, and those tagged 2 moved as one body. The undoped stacks' and crystalline oxides' values were calculated beforehand in the DFT code, with the same PAW files. A threshold shift is the vacuum step of a blank, which is the same stack with a layer of HfO₂, less this stack's.", "check_against_measurements": "This method missed its check: for six elements, differences between mean shifts were 0.32 V off, where 0.25 was allowed and predicting no change gives 0.44. That supports a large change's direction, and not its size. The other quantities are unchecked. No measured shift was compared for B. No measured shift was compared for Lu.", "limits": "There is no silicon channel, gate metal or fixed charge, and the layer was put at the interface by hand. The potentials have no explicit long-range electrostatics. PET-MAD's energies favour large dipoles more than r²SCAN's do, so it probably exaggerates differences between layers. The slab's free faces can set its gap. The melt's height is fixed by an assumed volume for each oxide, which the added thickness mostly repeats.", "note": "This is one small glass. Its step scatters from glass to glass by 0.6 to 1.2 V, depending on the layer, so only the mean of many is a prediction. A state's shares are as the DFT code divides it among the atoms, and another division would give other shares.", "zero_of_the_shifts": "The blank only adds HfO₂ to HfO₂, which should shift nothing, yet its vacuum step lies 0.26 ± 0.05 V from that of the stack with no layer, for an unknown cause. So the zero of these shifts is unsure by about that much, and those from the blank were mostly more negative than the measured ones. This layer's mean shift is negative from the blank and positive from the stack with no layer, so the calculation doesn't show which way it moves a threshold.", "threshold_shift_of_all_cells_V": {"mean": -0.133, "standard_error": 0.079, "cells": 128, "mean_from_the_stack_with_no_layer": 0.132}, "r2SCAN": {"vacuum_step_hafnia_less_silica_eV": -1.223, "slab_gap_eV": 4.186, "highest_filled_state_shares": {"Si": 0.0, "O": 0.95, "Hf": 0.04, "B": 0.0, "Lu": 0.0}, "lowest_empty_state_shares": {"Si": 0.0, "O": 0.37, "Hf": 0.61, "B": 0.01, "Lu": 0.01}, "threshold_shift_V": -0.321, "largest_force_left_eV_per_angstrom": 0.083, "dopants": {"B": {"effective_coordination_number": 2.95, "oxygen_bond_angstrom": 1.371, "share_of_its_oxygens_on_Si": 0.22, "share_of_its_oxygens_on_Hf": 0.78}, "Lu": {"effective_coordination_number": 6.09, "oxygen_bond_angstrom": 2.243, "share_of_its_oxygens_on_Si": 0.0, "share_of_its_oxygens_on_Hf": 1.0}}, "Si_O_Si_bridges": 45, "oxygens_on_one_Si": 6, "O_O_bonds": 0}, "structure_from_the_learned_potentials": {"cell_angstrom": [10.5, 10.5, 29.0], "elements": "Si O Si Si Si O O O O Si O O Si O O O O O Si O O Si O O Si Si O Si O Si O O O O Si O O Si O Si O O O Si Si O Si Si Si O Si O O O Si O O O O O O O O Si O O O O O Si O O Hf O Hf O O O O O O Hf O O O Hf Hf O Hf O O Hf Hf Hf O O Hf O Hf O O Hf Hf Hf O Hf O O O Hf O O Hf Hf Hf O O O O O O Hf O O Hf O O O O O O O O O O Hf O O Hf Hf O O O O B O O B Lu O B O O O B B O B Lu O O O O O", "tags": "00001001110001000001110011011001110110111000011011000011100110111100100022121212221221212222211121112112212222112212212112211122222111111211111111111111111111111111", "positions_angstrom": [[8.664, 9.329, 6.413], [10.185, 8.838, 6.352], [7.684, 6.596, 6.266], [7.259, 2.282, 8.692], [8.912, 8.429, 11.338], [2.057, 10.131, 6.334], [5.978, 1.662, 7.898], [2.735, 5.47, 11.423], [3.782, 9.907, 12.548], [2.855, 2.332, 9.328], [9.453, 3.037, 5.419], [3.985, 9.291, 7.809], [4.941, 5.082, 6.439], [10.368, 0.283, 9.825], [10.035, 4.465, 7.668], [1.264, 8.725, 8.398], [8.048, 9.364, 7.933], [1.68, 3.224, 8.465], [7.469, 8.053, 8.733], [2.932, 1.463, 10.773], [3.605, 7.323, 9.688], [0.828, 9.859, 13.935], [6.226, 5.941, 5.923], [8.746, 0.332, 5.803], [5.264, 4.428, 9.398], [3.946, 6.455, 11.021], [8.416, 2.32, 7.577], [9.162, 0.834, 10.826], [4.094, 3.324, 9.545], [5.539, 1.998, 6.353], [4.389, 0.881, 6.082], [0.482, 5.85, 12.665], [10.271, 8.234, 10.463], [7.946, 1.48, 9.952], [3.386, 0.126, 7.124], [1.275, 3.397, 12.221], [0.523, 4.911, 10.141], [2.026, 5.938, 6.287], [8.669, 10.007, 11.635], [3.349, 10.384, 11.04], [6.718, 3.7, 9.291], [6.88, 1.986, 5.43], [7.811, 8.13, 5.665], [4.512, 8.522, 9.111], [0.859, 4.606, 8.582], [9.683, 1.892, 11.985], [0.417, 2.26, 13.009], [1.22, 8.806, 6.776], [1.241, 4.908, 11.605], [5.195, 5.467, 10.644], [9.922, 4.499, 6.039], [8.8, 5.603, 5.644], [1.813, 5.718, 7.888], [5.887, 7.891, 8.592], [10.496, 7.207, 13.373], [0.191, 2.994, 14.516], [5.207, 8.656, 13.964], [4.932, 5.23, 8.043], [3.539, 5.602, 5.821], [2.025, 9.548, 10.687], [1.183, 0.828, 13.285], [0.9, 5.006, 5.523], [4.605, 9.765, 10.179], [0.721, 9.357, 9.792], [7.751, 7.952, 10.318], [9.029, 7.558, 12.712], [4.967, 3.49, 6.129], [1.839, 7.519, 6.034], [0.893, 8.524, 13.003], [8.409, 1.913, 6.006], [7.998, 6.759, 7.881], [3.024, 1.074, 8.367], [6.221, 5.243, 22.055], [7.333, 3.493, 21.764], [4.627, 0.004, 19.525], [10.054, 10.491, 21.567], [8.969, 2.136, 19.055], [7.663, 1.744, 23.578], [0.386, 8.778, 19.849], [4.854, 1.741, 23.53], [10.053, 3.486, 21.563], [3.557, 10.49, 23.153], [9.487, 1.784, 16.163], [2.085, 10.49, 21.761], [7.334, 10.496, 21.765], [9.081, 10.368, 16.23], [0.969, 1.74, 22.044], [3.007, 9.785, 18.714], [0.971, 8.741, 22.046], [2.413, 8.742, 23.576], [2.412, 1.743, 23.57], [8.809, 3.491, 23.151], [0.971, 5.239, 22.045], [7.257, 5.607, 18.486], [4.015, 4.996, 17.598], [5.26, 2.623, 17.575], [6.222, 8.745, 22.053], [5.244, 5.661, 15.24], [10.283, 6.9, 19.309], [2.09, 3.381, 18.743], [4.805, 10.494, 21.57], [2.558, 10.129, 16.814], [5.662, 3.864, 15.937], [8.808, 10.493, 23.153], [7.665, 5.242, 23.581], [10.359, 3.602, 19.132], [10.107, 1.742, 23.523], [4.855, 5.242, 23.529], [2.083, 6.991, 21.763], [6.219, 1.744, 22.054], [7.178, 1.113, 16.091], [0.957, 1.66, 19.796], [3.557, 6.99, 23.155], [3.555, 3.491, 23.154], [10.116, 0.059, 19.316], [10.052, 6.99, 21.563], [4.855, 8.74, 23.526], [4.121, 8.717, 16.455], [2.412, 5.24, 23.575], [4.104, 0.667, 15.627], [0.341, 10.264, 17.458], [8.811, 6.991, 23.154], [7.665, 8.747, 23.58], [6.046, 1.711, 19.869], [7.082, 1.786, 18.132], [0.14, 3.678, 16.893], [4.804, 6.991, 21.57], [10.107, 5.239, 23.52], [4.804, 3.491, 21.571], [2.084, 3.492, 21.758], [10.107, 8.736, 23.522], [7.435, 9.025, 16.179], [5.918, 8.925, 19.917], [8.342, 7.452, 18.833], [6.1, 5.01, 19.88], [5.721, 9.871, 15.393], [7.254, 4.032, 17.275], [7.333, 6.994, 21.77], [4.235, 6.705, 16.494], [6.914, 8.727, 18.2], [0.403, 6.959, 17.382], [0.882, 5.308, 19.911], [8.349, 10.302, 18.363], [9.087, 5.088, 19.088], [6.864, 1.608, 14.768], [2.332, 1.725, 16.586], [9.807, 9.952, 14.503], [3.458, 1.844, 15.793], [4.526, 3.617, 19.352], [3.388, 1.723, 19.74], [4.414, 8.702, 12.873], [0.056, 6.97, 15.003], [4.245, 7.516, 12.188], [1.768, 9.474, 15.169], [10.25, 2.817, 15.837], [2.198, 2.182, 19.384], [6.738, 2.938, 14.584], [0.861, 6.753, 16.111], [2.273, 4.065, 16.653], [5.793, 10.479, 17.844], [6.494, 0.605, 13.968], [5.988, 6.989, 17.626], [2.171, 6.217, 15.984], [3.778, 3.09, 15.329]]}, "structure_after_r2SCAN": {"cell_angstrom": [10.5, 10.5, 29.0], "elements": "Si O Si Si Si O O O O Si O O Si O O O O O Si O O Si O O Si Si O Si O Si O O O O Si O O Si O Si O O O Si Si O Si Si Si O Si O O O Si O O O O O O O O Si O O O O O Si O O Hf O Hf O O O O O O Hf O O O Hf Hf O Hf O O Hf Hf Hf O O Hf O Hf O O Hf Hf Hf O Hf O O O Hf O O Hf Hf Hf O O O O O O Hf O O Hf O O O O O O O O O O Hf O O Hf Hf O O O O B O O B Lu O B O O O B B O B Lu O O O O O", "tags": "00001001110001000001110011011001110110111000011011000011100110111100100022121212221221212222211121112112212222112212212112211122222111111211111111111111111111111111", "positions_angstrom": [[8.664, 9.329, 6.413], [10.185, 8.838, 6.352], [7.684, 6.596, 6.266], [7.259, 2.282, 8.692], [8.858, 8.48, 11.274], [2.057, 10.131, 6.334], [5.978, 1.662, 7.898], [2.735, 5.519, 11.436], [3.699, 9.888, 12.548], [2.855, 2.334, 9.326], [9.453, 3.037, 5.419], [3.985, 9.291, 7.809], [4.941, 5.082, 6.439], [10.362, 0.31, 9.779], [10.035, 4.465, 7.668], [1.264, 8.725, 8.398], [8.048, 9.364, 7.933], [1.68, 3.224, 8.465], [7.469, 8.053, 8.733], [2.915, 1.466, 10.768], [3.602, 7.328, 9.69], [0.628, 10.007, 13.832], [6.226, 5.941, 5.923], [8.746, 0.332, 5.803], [5.265, 4.428, 9.396], [3.964, 6.465, 11.018], [8.416, 2.32, 7.577], [9.154, 0.863, 10.768], [4.094, 3.326, 9.545], [5.539, 1.998, 6.353], [4.389, 0.881, 6.082], [0.475, 5.97, 12.624], [10.206, 8.264, 10.391], [7.908, 1.462, 9.932], [3.386, 0.126, 7.124], [1.256, 3.483, 12.153], [0.512, 4.983, 10.118], [2.026, 5.938, 6.287], [8.658, 10.054, 11.591], [3.322, 10.386, 11.027], [6.72, 3.704, 9.284], [6.88, 1.986, 5.43], [7.811, 8.13, 5.665], [4.512, 8.522, 9.111], [0.859, 4.606, 8.582], [9.652, 1.972, 11.871], [0.353, 2.369, 12.909], [1.22, 8.806, 6.776], [1.227, 5.001, 11.576], [5.2, 5.469, 10.644], [9.922, 4.499, 6.039], [8.8, 5.603, 5.644], [1.813, 5.718, 7.888], [5.887, 7.891, 8.592], [10.362, 7.313, 13.262], [0.029, 3.155, 14.343], [4.741, 8.608, 14.211], [4.932, 5.23, 8.043], [3.539, 5.602, 5.821], [1.991, 9.559, 10.678], [1.129, 0.953, 13.221], [0.9, 5.006, 5.523], [4.583, 9.76, 10.189], [0.7, 9.376, 9.766], [7.68, 7.983, 10.312], [8.896, 7.57, 12.609], [4.967, 3.49, 6.129], [1.839, 7.519, 6.034], [0.689, 8.677, 12.891], [8.409, 1.913, 6.006], [7.998, 6.759, 7.881], [3.024, 1.074, 8.367], [5.918, 5.776, 21.683], [7.03, 4.027, 21.392], [4.351, 0.562, 19.163], [9.751, 11.024, 21.195], [8.704, 2.61, 18.741], [7.36, 2.277, 23.206], [0.054, 9.308, 19.505], [4.551, 2.274, 23.158], [9.75, 4.019, 21.191], [3.254, 11.024, 22.781], [9.025, 2.254, 15.932], [1.781, 11.023, 21.389], [7.031, 11.029, 21.393], [8.727, 10.79, 15.922], [0.666, 2.274, 21.672], [2.642, 10.391, 18.513], [0.668, 9.274, 21.674], [2.109, 9.275, 23.204], [2.109, 2.276, 23.198], [8.506, 4.024, 22.779], [0.668, 5.772, 21.673], [6.989, 6.024, 18.014], [3.851, 5.424, 17.094], [4.93, 3.006, 17.203], [5.919, 9.278, 21.681], [5.024, 5.969, 14.769], [9.979, 7.419, 18.987], [1.853, 3.932, 18.403], [4.502, 11.027, 21.198], [2.179, 10.536, 16.622], [5.322, 4.217, 15.508], [8.505, 11.026, 22.781], [7.362, 5.775, 23.209], [10.085, 4.103, 18.809], [9.803, 2.275, 23.151], [4.552, 5.775, 23.157], [1.78, 7.524, 21.391], [5.915, 2.277, 21.682], [6.795, 1.496, 15.669], [0.701, 2.186, 19.423], [3.254, 7.523, 22.783], [3.252, 4.024, 22.782], [9.79, 0.606, 18.978], [9.748, 7.523, 21.191], [4.552, 9.274, 23.154], [3.806, 9.166, 16.439], [2.109, 5.774, 23.203], [3.676, 1.024, 15.317], [0.002, 10.747, 17.125], [8.508, 7.524, 22.782], [7.362, 9.28, 23.208], [5.799, 2.226, 19.478], [6.818, 2.273, 17.714], [-0.126, 4.065, 16.601], [4.501, 7.524, 21.198], [9.804, 5.772, 23.148], [4.501, 4.024, 21.199], [1.781, 4.026, 21.386], [9.804, 9.269, 23.15], [7.129, 9.461, 15.89], [5.59, 9.44, 19.566], [8.04, 7.904, 18.486], [5.87, 5.523, 19.468], [5.321, 10.281, 15.265], [6.943, 4.376, 16.873], [7.03, 7.528, 21.398], [4.068, 7.194, 15.965], [6.607, 9.152, 17.897], [0.31, 7.498, 17.158], [0.561, 5.814, 19.575], [8.025, 10.773, 18.03], [8.834, 5.579, 18.585], [6.403, 1.891, 14.328], [1.981, 2.139, 16.336], [9.597, 10.273, 14.291], [3.071, 2.221, 15.5], [4.274, 4.134, 18.935], [3.132, 2.285, 19.438], [4.239, 8.671, 12.934], [-0.23, 7.164, 14.876], [4.277, 7.526, 12.187], [1.476, 9.531, 15.097], [9.961, 3.154, 15.625], [1.945, 2.727, 19.046], [6.261, 3.203, 14.089], [0.7, 7.189, 15.897], [2.015, 4.525, 16.292], [5.492, 10.93, 17.46], [6.002, 0.808, 13.634], [5.773, 7.425, 17.159], [1.984, 6.669, 15.662], [3.407, 3.445, 14.987]]}, "run_times": ["melt and quench of 2 cells with the learned potential PET-MAD, 64 runs (164 atoms): 1,990 to 3,538 s each on 4 vCPUs (AMD EPYC, Intel Xeon).", "r²SCAN relaxation, 128 runs (164 atoms): 103 to 1,039 s each on 16 vCPUs (AMD EPYC, Intel Xeon).", "HSE06 single point, 4 runs (164 atoms): 439 to 869 s each on 16 vCPUs (AMD EPYC, Intel Xeon)."]}